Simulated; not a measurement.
{"formula": "CaIr4Sn6", "space_group": "I-42m", "property": "Bader charges", "method": {"name": "r²SCAN, with Bader's analysis of the density", "program": "our DFT code", "known_error": "In our tests on over 100 crystals, our DFT code's and VASP's mean charges of an element differed by 0.01 e in the median, and by about 0.3 e at most, in perchlorates, where our DFT code's match a calculation with all the electrons."}, "notes": ["Sites are numbered by element in the order of the structure's list, and are given only where an element's atoms differ by 0.05 e or more.", "A Bader charge is not an oxidation state: in a salt it's usually smaller, and in an alloy it also counts how the atoms share the space.", "Our own script averages the atoms' charges, and gives any maximum of the density on a bond between two like atoms of a non-metal or metalloid to those atoms.", "Electrons between the atoms, as in an electride, count as an atom's unless the density has a maximum there.", "The values leave out spin–orbit coupling."], "structure": {"cell": {"a": 6.988, "c": 9.683}, "sites": [["Ca", "2a", 0, 0, 0], ["Ir", "8i", 0.1826, 0.1826, 0.4211], ["Sn", "4c", 0, 0.5, 0], ["Sn", "8i", 0.1659, 0.1659, 0.7027]], "relaxed_in": "r²SCAN", "starting_structure": "a calculated one, made by putting other elements into a structure from the Materials Project or the Crystallography Open Database and relaxing it with the learned potential PET-OMat"}, "values": {"mean_charges_e": {"Ca": 1.44, "Ir": -1.21, "Sn": 0.57}, "charges_of_unlike_sites_e": {"Sn1": 0.6, "Sn2": 0.55}, "mean_basin_volumes_Å3": {"Ca": 14.1, "Ir": 23.4, "Sn": 21.5}}, "ground_state": {"method": "r²SCAN", "program": "our DFT code", "energy_above_hull_meV_per_atom": 0, "magnetic_order": "none"}, "run_times": {"this_property": ["Our DFT code, r²SCAN single point with Bader charges (11 atoms, 7×7×7 k-mesh): 43 s on 4 vCPUs (AMD EPYC)."]}}